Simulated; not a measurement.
{"formula": "SrPd2As2", "space_group": "P4/nmm", "property": "electric field gradients and quadrupole couplings", "method": {"name": "r²SCAN", "program": "dft", "known_error": "In our tests on 74 crystals, 83 quadrupole couplings of various elements lay typically 10% from the measured ones, and within 25% four times in five, though small ones can be far off."}, "notes": ["The gradients are for atoms at rest. Vzz is the tensor's principal value of largest size. A coupling is the size of eQVzz/h, for the isotope's tabulated quadrupole moment Q (Stone, IAEA, INDC(NDS)-0833, 2021). A site's number counts its element's sites in the structure's order."], "caution": "Some of these results are doubtful; see the notes after them.", "values": {"sites": {"Sr": {"Vzz_1e21_V_per_m2": 0.14, "asymmetry": 0.0, "isotope": "87Sr", "quadrupole_coupling_size_MHz": 1.06, "highest_NQR_line_MHz": 0.177}, "Pd1": {"Vzz_1e21_V_per_m2": null}, "Pd2": {"Vzz_1e21_V_per_m2": null}, "As1": {"Vzz_1e21_V_per_m2": -12.1, "asymmetry": 0.0, "Vzz_axis": "along c", "isotope": "75As", "quadrupole_coupling_size_MHz": 90.7, "highest_NQR_line_MHz": 45.3}, "As2": {"Vzz_1e21_V_per_m2": 2.88, "asymmetry": 0.0, "Vzz_axis": "along c (towards a neighbouring Pd)", "isotope": "75As", "quadrupole_coupling_size_MHz": 21.6, "highest_NQR_line_MHz": 10.8}}}, "structure": {"origin_choice": 2, "cell": {"a": 4.462, "c": 10.041}, "sites": [["Sr", "2c", 0.25, 0.25, 0.251], ["Pd", "2a", 0.75, 0.25, 0], ["Pd", "2c", 0.25, 0.25, 0.6204], ["As", "2b", 0.75, 0.25, 0.5], ["As", "2c", 0.25, 0.25, 0.8705]], "relaxed_in": "r²SCAN", "starting_structure": "a calculated one from the Alexandria database"}, "ground_state": {"method": "r²SCAN", "program": "dft", "energy_above_hull_meV_per_atom": 8, "magnetic_order": "none"}, "notes_on_the_results": {"notes": ["In 10²¹ V/m², Vzz comes out as +1.41 (asymmetry 0.00) at Pd1 and −0.95 (asymmetry 0.00) at Pd2. That isn't given as a value, since it's what is left of large parts that cancel, on which our codes have disagreed.", "By Löwdin's projections, As1's p orbital along the axis of Vzz holds 1.31 electrons, and the two across it 1.10 each on average; As2's p orbital along the axis of Vzz holds 1.19 electrons, and the two across it 1.25 each on average. These counts move charge from anions to cations, so they compare only between sites with like neighbours, and to about 0.03 electron. In our tests such counts followed large changes of a gradient, but not always those of about 10%.", "At Sr, a coarser mesh of k-points may change the gradient by up to a quarter, or by 0.04 × 10²¹ V/m² where it is small.", "The remaining notes are on the crystal's structure and ground state.", "Another structure of this formula, one from the Materials Project in space group I4/mmm, lies 8 meV per atom below the crystal."]}, "run_times": {"this_property": ["r²SCAN single point with electric field gradients, 2 runs (10 atoms): 7 s (968 k-points) and 23 s (1,960 k-points) on 16 vCPUs.", "r²SCAN single point (10 atoms, 432 k-points): 42 s on 4 vCPUs (Intel Xeon).", "Together these used 11 vCPU-minutes."]}}